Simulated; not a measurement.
{"formula": "Ni3Zn4", "space_group": "P6_3/m", "property": "relaxed structure and formation energy", "method": {"name": "r²SCAN", "program": "dft", "known_error": "On alloys and other crystals with few anions or none in our tests, it missed measured formation enthalpies by 0.05 eV per atom and volumes by 1.5% on average. Its competing phases and elements may have used any of our builds. Put on one zero, their energies agreed within 0.13 meV per atom in nine of ten, but about one magnetic run in fifty ended in another state."}, "notes": ["A learned potential took the relaxation's first steps, and DFT finished it. No distortion of lower symmetry was looked for, except any that an order of spins or orbitals brings, so the crystal may be unstable against one.", "The hull is built from a list of measured and predicted phases of these elements, in the same method. Most of those were relaxed by a learned potential and then loosely by DFT, which in a few left the potential's cell as it was.", "In our tests the cohesive energies of 22 transition metals missed by 0.4 eV per atom on average, and a compound carries its elements' errors in proportion.", "The states at the Fermi level are averaged over about 0.1 eV.", "A label such as Zn1 counts that element's sites, in the structure's order.", "The formation energy is relative to ferromagnetic fcc Ni and hcp Zn.", "Our list of phases has no other structure of this formula, so none was compared."], "values": {"formation_energy_eV_per_atom": -0.173, "energy_above_hull_meV_per_atom": 67, "cohesive_energy_eV_per_atom": 3.01, "band_gap_eV": 0.0, "states_at_fermi_level_per_eV_per_atom": 0.48, "unenhanced_sommerfeld_coefficient_mJ_per_K2_per_mol_of_atoms": 1.13, "density_g_per_cm3": 8.69, "volume_Å3_per_atom": 11.94, "magnetic_order": "none", "dimensions_of_bonding": 3, "is_polar": false, "nearest_neighbours_Å": {"Ni–Zn": 2.49, "Zn–Zn": 2.52}, "neighbours": {"Ni": "8 Zn at 2.49 to 2.62 Å and 4 Ni (2 at 2.56 and 2 at 2.59 Å) [anticuboctahedron]", "Zn1": "3 Zn at 2.52 Å and 9 Ni (6 at 2.55 and 3 at 2.60 Å) [anticuboctahedron]", "Zn2": "5 Ni (2 at 2.49, 2 at 2.50 and 1 at 2.62 Å) and 7 Zn (1 at 2.52, 4 at 2.61 and 2 at 2.74 Å) [anticuboctahedron]"}, "lowest_mixture_of_other_formulas": [{"formula": "NiZn", "space_group": "P4/mmm", "share_of_atoms": 0.734, "formation_energy_eV_per_atom": -0.254, "structure_is_from": "the Materials Project"}, {"formula": "Ni16Zn53", "space_group": "Cmce", "share_of_atoms": 0.266, "formation_energy_eV_per_atom": -0.201, "structure_is_from": "the Materials Project"}], "energy_above_that_mixture_meV_per_atom": 67}, "structure": {"cell": {"a": 6.819, "c": 4.152}, "sites": [["Ni", "6h", 0.4741, 0.098, 0.25], ["Zn", "2c", "1/3", "2/3", 0.25], ["Zn", "6h", 0.0428, 0.7923, 0.25]], "relaxed_in": "r²SCAN", "before_relaxation": {"source": "a calculated one from the Open Quantum Materials Database", "space_group": "P6_3/m", "cell": {"a": 6.882, "c": 4.2}, "sites": [["Ni", "6h", 0.4739, 0.0978, 0.25], ["Zn", "2c", "1/3", "2/3", 0.25], ["Zn", "6h", 0.0433, 0.793, 0.25]]}}, "notes_on_the_results": {"notes": ["The relaxed crystal is itself among the listed phases, one from OQMD.", "No lower state came from starting with parallel or opposed spins."]}, "run_times": {"relaxation_and_ground_state": ["The learned potential PET-OMat, first guess at the structure, which DFT may not use (14 atoms): 11 s on 4 vCPUs (Intel Xeon).", "r²SCAN single point, 13 runs: from 5 s (14 atoms, 225 k-points, light settings) to 2.4 min (28 atoms, 162 k-points, spin-polarised, light settings) on 4 vCPUs, summing to 7.0 min.", "r²SCAN relaxation (14 atoms, 324 k-points, 5 steps): 30 s on 4 vCPUs (Intel Xeon Platinum 8488C).", "r²SCAN single point with band energies (14 atoms, 360 k-points, bands at 174 k-points): 32 s on 4 vCPUs (AMD EPYC 9R45).", "Together these used 33 vCPU-minutes."]}}